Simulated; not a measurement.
{"film": "amorphous In–Ga–Zn oxide (In:Ga:Zn = 3:1:1)", "defect": "one added H", "method": "Plane-wave PAW DFT in VASP 6.6.1, with the potentials In_d, Ga_d_GW, Zn, O and H, at 450 eV, in a periodic amorphous cell of about 72 metal atoms, made self-consistent at the one k-point (¼, ¼, ¼). Each run begins with a rough one in PBEsol, which in a charged cell gives a BRMIX warning, as it starts from neutral atoms. Every run is a single point at a structure that r²SCAN relaxed in our DFT code, in a cell that a learned potential had quenched. A defect's structure is a minimum from a search about one site. It needn't be the lowest there, nor its charge the stable one. The cell has one defect for about 100 O, and a uniform background cancels any charge. Its O are matched to the perfect film's by the least movement, which also names any vacant site, and a distance from the defect is from the nearest of that site and its H. r²SCAN and LAK are meta-GGAs, and HSE06 is a screened hybrid. A shift is a core electron's binding energy, as XPS sees it, less its element's mean in the perfect cell. An initial-state shift has no hole, and is that of the depth of r²SCAN's 1s level, for the metals too. A shift with the hole comes from the cost in total energy of taking an electron from one atom's O 1s, In 3d, Ga 2p or Zn 2p shell and out of the cell, while the valence electrons relax, without spin, and the atoms and the other core electrons are held. That cost less the 1s level's depth is set against its mean over eight O, or two atoms of that metal, drawn at random from the perfect cell, and the difference is added to the initial-state shift. A defect's cell is aligned with the perfect one on the levels of the half of the atoms that lie furthest from the defect. The atoms described are any hydroxyl's O, the nearest metal to any H on metal and, where electrons are trapped, the nearby metal or pair of metals whose spheres gain most s electrons in r²SCAN. Beside an H, those must also match the metals that hold the electrons in our DFT code. If that leaves no O or no metal, the most changed one is added, which is that within 4 Å whose 1s level the defect moves most, up or down. In, Ga and Zn count as bonded to O within 2.65, 2.35 and 2.5 Å, and to H within 2.45, 2.2 and 2.25, and H to O within 1.3.", "film's_making": "The film is modelled by 8 cubic, periodic and stoichiometric cells of 168 atoms, with no surface and no hydrogen of their own. A learned potential cooled each from a melt, at 10 K/ps from 1,900 to 700 K, at no pressure. r²SCAN relaxed the cells to zero pressure, though a cube keeps a shear stress of about 1 GPa, and aged them: it put a vacancy (neutral, and +2) or a proton at each O, or a hydride beside each metal atom, relaxed, undid that and relaxed again, and kept any form that was over 0.04 eV lower with no O–O or metal–metal bond. A wider search can still find lower ones. A sputtered or ALD film isn't made so, and its structure may differ.", "known_errors": "An initial-state shift can have the wrong sign beside a defect: in our first 450 or so defects, r²SCAN's hole added 0.4 to 1.0 eV at a hydroxyl, and took 0.3 to 1.0 eV from a metal with trapped electrons, 0.2 ± 0.1 from a hydride's metal and 0.1 ± 0.2 from an O beside a vacancy. Beside a charged defect that was alone, with no free carriers, the shifts would be roughly 0.2 eV higher for each positive charge and lower for each negative one, which can be 100% of them, and that isn't added. The few drawn atoms leave the zero of the shifts with a hole unsure by about 0.04 eV, or 8% of a shift of 0.5 eV. In five defects' cells, a cutoff of 600 eV or four k-points moved r²SCAN's shifts by at most 0.01 eV, or 2% of their mean size. Between gases, such shifts were within about 5% of those of PySCF with all electrons, though each metal had only two or three gases. No larger cell was tried, and no second code has repeated a film.", "lab_check": "Against hydroxyls' measured O 1s shifts in eight crystalline hydroxides and oxyhydroxides, r²SCAN's were 14% (0.16 eV) off on average, mostly too small, which passes our bar of 25%. LAK's and HSE06's were 12% off. In amorphous InGaZnO₄, ZnGa₂O₄ and ZnAl₂O₄, seven separations of O 1s from a metal's line, less the same in that metal's own oxide, were 92% (0.23 eV) off in r²SCAN, which misses that bar, though the sources themselves scatter by 0.1 to 0.3 eV. The shifts of metal–metal bonds in GaSe and InSe had the right sign and were 33% too small, but are too few for a test. No shift at a vacancy or a hydride was checked.", "series": "XPS shifts: added H atoms in amorphous In–Ga–Zn oxide (In:Ga:Zn = 3:1:1)", "cell": {"name": "cell 4, site 160", "atoms_with_no_defect": "In42 Ga14 Zn14 O98", "side_Å": 13.01, "film's_density_g/cm³": 6.27}, "charge": "−1", "hydrogen_is": "a hydroxyl", "atoms_within_4_Å_of_the_defect_or_described_below,_by_their_numbers_in_this_cell,_xyz_in_Å": "H 168: 0.00 0.00 0.00; O 98: -0.66 -0.04 0.74; O 158: 1.33 0.52 -1.01; Ga 54: -1.30 -1.72 1.19; O 167: 0.02 -1.68 -1.89; In 13: -1.19 1.81 1.59; O 105: 0.05 -2.87 0.72; O 122: 0.57 2.80 0.83; In 38: 0.94 2.55 -1.24; In 31: 2.99 0.13 0.17; O 154: -2.44 -0.11 -1.90; O 123: 2.30 -0.87 1.92; O 88: -0.97 2.29 -2.13; In 34: 1.83 -0.83 -2.62; O 160: 2.41 -2.19 -0.74; Ga 51: 1.90 -2.54 1.17; Ga 44: -1.16 -1.00 -3.04; Ga 46: -2.63 1.67 -1.57; O 72: -2.80 2.16 0.23; O 77: -2.91 -2.23 0.50; Ga 47: 1.96 2.48 2.06; In 7: 0.52 -3.53 -1.25; O 147: -1.35 -1.95 3.01; Ga 53: -2.43 -1.32 -4.97", "about_this_form": ["A wider search in r²SCAN has since found a lower form at this site and charge.", "In r²SCAN this form's highest filled level lies over the conduction edge or within 0.3 eV of it, so in a larger cell the band may take its electrons.", "Its H is bonded as at charge +1, and metals nearby trap the two further electrons. Except in Ga-rich films with no In, such forms nearly always lie over their site's form at +1 in HSE06, even with the Fermi level at the conduction edge.", "The film doesn't go back once this defect is undone, so its changes include a lasting rearrangement."], "atoms": [{"line": "O 1s of atom 98", "is": "a hydroxyl's O", "neighbours_(and_how_many_O_each_metal_has)": "Ga at 1.85 Å (4 O), In at 2.10 Å (5 O); H at 0.997 Å", "from_the_defect_Å": 1.0, "in_the_perfect_film": "Ga at 1.85 Å (4 O), Ga at 1.85 Å (4 O), In at 2.10 Å (5 O)", "moved_from_there_Å": 0.24, "initial-state_shift_in_r²SCAN_eV": 0.84, "of_which_the_change_from_the_perfect_film_eV": 0.26, "shift_with_the_hole_eV": {"r²SCAN": 1.68, "LAK": 1.8, "HSE06": 1.71}}, {"line": "Ga 2p of atom 44", "is": "a metal with a share of the trapped electrons", "neighbours": "O at 1.78, 1.92 and 2.02 Å; nearest metal Ga at 2.34 Å", "from_the_defect_Å": 3.4, "in_the_perfect_film": "O at 1.81, 1.85, 1.87 and 1.95 Å; nearest metal In at 2.96 Å", "moved_from_there_Å": 2.05, "s_electrons_gained_in_r²SCAN": 0.16, "initial-state_shift_in_r²SCAN_eV": -0.26, "of_which_the_change_from_the_perfect_film_eV": -0.78, "shift_with_the_hole_eV": {"r²SCAN": -0.87, "LAK": -0.94, "HSE06": -0.98}}, {"line": "Ga 2p of atom 53", "is": "a metal with a share of the trapped electrons", "neighbours": "O at 1.85, 1.86 and 1.90 Å; nearest metal Ga at 2.34 Å", "from_the_defect_Å": 5.69, "in_the_perfect_film": "O at 1.78, 1.82, 1.88 and 2.12 Å; nearest metal In at 2.95 Å", "moved_from_there_Å": 0.66, "s_electrons_gained_in_r²SCAN": 0.07, "initial-state_shift_in_r²SCAN_eV": -0.16, "of_which_the_change_from_the_perfect_film_eV": -0.41, "shift_with_the_hole_eV": {"r²SCAN": -0.72, "LAK": -0.8, "HSE06": -0.8}}], "other_atoms_within_4_Å": {"columns": "the atom (and its neighbours), its distance from the defect in Å, its initial-state shift in r²SCAN, and the change in that from the perfect film, in eV", "rows": ["O 158 (In3, was In3Ga) 1.75 -0.15 -0.93", "Ga 54 (4 O) 2.46 -0.11 0.04", "O 167 (In2Ga) 2.53 -0.61 -0.40", "In 13 (5 O) 2.69 0.24 -0.08", "O 105 (In2Ga2) 2.96 0.18 0.07", "O 122 (In2Ga2, was In2Ga) 2.98 0.66 0.03", "In 38 (5 O) 2.99 0.07 -0.27", "In 31 (6 O) 3.00 -0.07 -0.26", "O 154 (InGa2) 3.09 0.21 -0.31", "O 123 (In2Ga) 3.12 0.00 0.06", "O 88 (In2Ga) 3.27 0.21 -0.07", "In 34 (7 O, was 5 O) 3.30 0.28 -0.07", "O 160 (In4Ga, was In3Ga) 3.34 -0.14 -0.13", "Ga 51 (5 O) 3.38 0.18 0.09", "Ga 46 (4 O) 3.49 -0.19 -0.15", "O 72 (InGaZn2) 3.54 0.54 0.07", "O 77 (Ga2Zn) 3.70 0.03 -0.01", "Ga 47 (4 O) 3.78 0.13 0.00", "In 7 (6 O) 3.78 -0.28 -0.12", "O 147 (In2Ga) 3.83 -0.17 -0.32"]}, "initial-state_shifts_in_r²SCAN_of_the_cell's_97_O_other_than_a_hydroxyl's": {"mean_change_from_the_perfect_film_of_the_11_within_4_Å_eV": -0.18, "greatest_eV": {"here": 0.78, "at_the_same_sites_in_the_perfect_film": 0.81}, "number_over_+0.8_eV": {"here": 0, "at_the_same_sites_in_the_perfect_film": 1}}, "rough_addition_to_the_shifts_beside_the_defect_if_it_were_alone,_with_no_background_or_free_carriers,_as_a_point_charge_in_the_film's_calculated_static_permittivity_eV": -0.19, "mean_seconds_for_one_hole_on_16_vCPUs,_with_the_last_two_starting_from_r²SCAN's_orbitals": {"the start in PBEsol": 319, "r²SCAN": 455, "LAK": 566, "HSE06": 3064}, "run_times": ["r²SCAN ground state, with core levels and field gradients, in VASP, 2 runs (168 to 169 atoms): 842 to 955 s each on 16 vCPUs (AMD EPYC).", "single points with a core hole in r²SCAN, then LAK, then HSE06, in VASP, 3 runs (169 atoms): 3,670 to 5,080 s each on 16 vCPUs (AMD EPYC, Intel Xeon).", "LAK ground state, with core levels and field gradients, in VASP (169 atoms): 721 s on 16 vCPUs (AMD EPYC).", "HSE06 ground state, with core levels and field gradients, in VASP (169 atoms): 3,243 s on 16 vCPUs (AMD EPYC)."]}